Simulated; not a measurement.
{"material": "amorphous Ge₀.₇Zr₀.₃O₂ on monolayer WS₂", "family": "amorphous insulators on monolayer channels", "design": {"channel": "WS2", "host": "Ge", "guest": "Zr", "share": 0.3, "nitrogen": 0}, "what": "one periodic stack of amorphous Ge₀.₇Zr₀.₃O₂ and monolayer WS₂, with two interfaces", "formula": "W12Zr12Ge28H8O84S24", "method": "A stack is periodic, with one perfect trigonal prismatic sheet of 12 formula units between the two faces of a film of the insulator. The film was melted and quenched alone by the learned potential PET-MAD, with every mass set to 25 u, and four hydrogens on each face, which extra anions balance (two H₂O in an oxide). Restraints kept it within 21 Å, the anions apart, and each hydrogen on an anion near its face. That potential, with D3's dispersion, laid the sheet on the film and set the stack's height. Then r²SCAN+rVV10 relaxed its atoms for up to about eight steps at Γ, and r²SCAN at one other k-point lined up the sheet and the film's middle by the potentials at their atoms. The insulator's edges are medians over 6 cells of the glass alone, which PET-MAD quenched and r²SCAN relaxed. They are from PBE0 with 1/ε∞ of exact exchange, in one snapshot of PET-MAD's zero-point and 300 K vibrations. The sheet is cut from the 2H crystal, as r²SCAN+rVV10 relaxes that. Its edges are the free sheet's in HSE06, each moved as spin–orbit coupling moves r²SCAN's. The code is our DFT code, but for the crystal, the spin–orbit shifts and the glass's ε∞, which are VASP's.", "check_against_measurements": {"summary": "This method failed its check, against 20 barriers for holes by photoemission on MoS₂ and WS₂ of one or more layers. A change of insulator was 1.31 eV off (root mean square), where 0.5 was allowed and predicting no change gives 1.28. The values were 1.0 eV off, and the worst, one each of TiO₂ and ZnO, 2.5 eV. Three changes of channel on silica were 0.95 eV off, against 0.57. Six conduction edges by internal photoemission were from 0.4 eV too low to 1.4 eV too high. These figures are from before hydrogen was tethered to the anions in the melt. The channel's gap, which the barrier for electrons subtracts, is unchecked, as are the density, the permittivity and the bonds.", "properties": {}}, "caveats": ["The barriers rest on the dipoles of the film's faces, which the potential and the assumed amount of hydrogen set, and the standard errors leave that out. The potential feels no long-range field, and nothing keeps a film unpolarised. So a stack's barriers are for the film's middle, between faces whose own can differ by 2 eV. An insulator that is grown on a sheet may meet it quite differently, and its screening of the sheet's gap isn't included.", "A stack has a gap if r²SCAN gives it over 0.3 eV at its one k-point. The others are averaged in, and the mean is unsound if they are the majority.", "By our own rule, a cell is partly crystallised if its cations' strongest Bragg peak is over half a perfect crystal's. Glassy ones have 0.15 to 0.4 of it, and some lie between.", "The hybrid's gaps of these glasses can miss those of real films by about 2 eV either way. Silica's is 9.9 eV against a measured 8.9 (Afanas'ev and Stesmans, 2000).", "The quick quench leaves defects in some films, such as molecules of water, or silicon with under four anions."], "this_stack": {"electron_barrier_ev": 0.845, "hole_barrier_ev": 3.406, "r2scan_gap_at_one_k_point_ev": 2.297}, "mean_of_all_stacks": {"electron_barrier_ev": 0.662, "hole_barrier_ev": 3.59, "percent_with_a_gap": 100.0}, "partly_crystallised": false, "strongest_bragg_peak_of_the_cations": 0.248, "closest_pair_across_without_hydrogen": {"atoms": "S–O", "angstrom": 2.9}, "hydrogens_on_no_anion": 0, "quench_ps": 14.4, "structure_from_learned_potential": {"lattice_angstrom": [[10.97, 0.0, 0.0], [-5.485, 9.5, 0.0], [0.0, 0.0, 27.114]], "sites_fractional": [["W", 0.1467, 0.6281, 0.0545], ["S", 0.8138, 0.296, 0.9964], ["S", 0.8125, 0.2932, 0.1115], ["W", 0.3133, 0.962, 0.0534], ["S", 0.9801, 0.6266, 0.9976], ["S", 0.9796, 0.6285, 0.1121], ["W", 0.146, 0.128, 0.0527], ["S", 0.8128, 0.7945, 0.9964], ["S", 0.8123, 0.7958, 0.1111], ["W", 0.3129, 0.4616, 0.0535], ["S", 0.9791, 0.1285, 0.9956], ["S", 0.9793, 0.1271, 0.1104], ["W", 0.479, 0.7947, 0.053], ["S", 0.1462, 0.462, 0.9964], ["S", 0.1467, 0.4608, 0.1115], ["W", 0.48, 0.2946, 0.0532], ["S", 0.1452, 0.9601, 0.9958], ["S", 0.1461, 0.9623, 0.1106], ["W", 0.6462, 0.6278, 0.0537], ["S", 0.3134, 0.2954, 0.9956], ["S", 0.3127, 0.2945, 0.1102], ["W", 0.8122, 0.9616, 0.0531], ["S", 0.4799, 0.6278, 0.9959], ["S", 0.4795, 0.6287, 0.111], ["W", 0.6458, 0.1282, 0.0531], ["S", 0.3115, 0.794, 0.9961], ["S", 0.3143, 0.7961, 0.1113], ["W", 0.813, 0.461, 0.0545], ["S", 0.4795, 0.1283, 0.9956], ["S", 0.4801, 0.129, 0.111], ["W", 0.9793, 0.7942, 0.0539], ["S", 0.6481, 0.462, 0.9962], ["S", 0.6454, 0.4613, 0.1114], ["W", 0.9798, 0.2947, 0.0538], ["S", 0.6458, 0.9618, 0.9953], ["S", 0.6445, 0.9609, 0.1099], ["Zr", 0.9066, 0.4253, 0.6712], ["Zr", 0.1969, 0.5208, 0.3553], ["Ge", 0.9946, 0.7901, 0.8453], ["Zr", 0.1152, 0.4297, 0.4731], ["O", 0.7296, 0.7776, 0.5327], ["O", 0.4975, 0.1006, 0.4111], ["O", 0.4458, 0.0619, 0.7095], ["O", 0.2178, 0.1139, 0.2172], ["Ge", 0.8629, 0.2233, 0.5675], ["Ge", 0.3687, 0.6628, 0.5591], ["Ge", 0.0724, 0.7696, 0.6091], ["O", 0.8857, 0.8957, 0.3761], ["O", 0.4817, 0.6835, 0.8006], ["Ge", 0.9523, 0.8029, 0.3436], ["O", 0.0383, 0.2436, 0.2206], ["O", 0.697, 0.6682, 0.4429], ["O", 0.1475, 0.8108, 0.5513], ["Zr", 0.3331, 0.771, 0.4416], ["Ge", 0.8086, 0.1053, 0.7563], ["O", 0.6215, 0.5243, 0.3392], ["O", 0.3495, 0.5676, 0.3017], ["O", 0.8911, 0.0105, 0.6606], ["O", 0.0778, 0.4913, 0.7089], ["Zr", 0.7005, 0.5193, 0.4042], ["O", 0.1508, 0.7939, 0.8316], ["O", 0.0151, 0.2602, 0.532], ["O", 0.2012, 0.2328, 0.303], ["O", 0.8003, 0.1674, 0.8155], ["O", 0.9444, 0.7164, 0.904], ["O", 0.7374, 0.0481, 0.3815], ["Zr", 0.8303, 0.8916, 0.5985], ["O", 0.8358, 0.5794, 0.705], ["O", 0.1939, 0.0982, 0.6888], ["O", 0.3905, 0.1169, 0.615], ["O", 0.4824, 0.0518, 0.5241], ["Ge", 0.873, 0.1371, 0.2472], ["O", 0.8621, 0.7548, 0.2867], ["Zr", 0.612, 0.5625, 0.5567], ["O", 0.9046, 0.0653, 0.2995], ["O", 0.1316, 0.9274, 0.328], ["O", 0.5327, 0.0141, 0.3113], ["O", 0.6473, 0.9558, 0.7452], ["O", 0.2451, 0.7954, 0.2745], ["O", 0.2194, 0.852, 0.6537], ["Ge", 0.1955, 0.2518, 0.2389], ["O", 0.9858, 0.0069, 0.5534], ["O", 0.7046, 0.3082, 0.3503], ["O", 0.6803, 0.6736, 0.6218], ["O", 0.6633, 0.3411, 0.6753], ["Ge", 0.2348, 0.1146, 0.3368], ["O", 0.5028, 0.8351, 0.5698], ["O", 0.3452, 0.7413, 0.3652], ["Ge", 0.3981, 0.2579, 0.5829], ["O", 0.7373, 0.4021, 0.4604], ["O", 0.2214, 0.0829, 0.5056], ["O", 0.7072, 0.13, 0.479], ["O", 0.1486, 0.5764, 0.4197], ["O", 0.5055, 0.3254, 0.5302], ["Ge", 0.6385, 0.1602, 0.8297], ["O", 0.4321, 0.5504, 0.544], ["O", 0.9182, 0.2933, 0.6256], ["O", 0.8989, 0.6461, 0.3755], ["O", 0.3195, 0.416, 0.2145], ["O", 0.0094, 0.4452, 0.3214], ["O", 0.0193, 0.6005, 0.63], ["O", 0.9693, 0.2806, 0.4284], ["Ge", 0.7846, 0.9513, 0.3429], ["Zr", 0.2372, 0.6657, 0.6819], ["Ge", 0.1392, 0.9002, 0.4985], ["O", 0.4629, 0.7385, 0.2296], ["O", 0.6952, 0.7074, 0.7266], ["O", 0.9621, 0.8288, 0.6261], ["O", 0.0049, 0.4966, 0.51], ["Ge", 0.6115, 0.2122, 0.7207], ["Ge", 0.8225, 0.1169, 0.4376], ["O", 0.6083, 0.2563, 0.7823], ["Ge", 0.8355, 0.4556, 0.517], ["O", 0.6341, 0.8177, 0.3169], ["O", 0.9714, 0.1123, 0.7515], ["O", 0.2753, 0.621, 0.6136], ["Zr", 0.4535, 0.8445, 0.7754], ["O", 0.8015, 0.5725, 0.5464], ["O", 0.2357, 0.2492, 0.5833], ["Ge", 0.5098, 0.6254, 0.745], ["O", 0.7566, 0.2986, 0.5523], ["Ge", 0.1256, 0.1673, 0.5323], ["O", 0.4777, 0.4626, 0.7234], ["Ge", 0.8351, 0.3739, 0.3019], ["O", 0.527, 0.8578, 0.4699], ["Ge", 0.3079, 0.3047, 0.4278], ["Ge", 0.5852, 0.9684, 0.5235], ["O", 0.795, 0.4837, 0.2669], ["Zr", 0.6337, 0.5185, 0.6741], ["Ge", 0.8528, 0.7109, 0.7456], ["Ge", 0.7151, 0.5821, 0.2844], ["O", 0.2697, 0.7833, 0.7452], ["O", 0.9963, 0.8773, 0.7366], ["O", 0.4279, 0.6935, 0.707], ["Zr", 0.4542, 0.8102, 0.3003], ["O", 0.277, 0.6356, 0.5021], ["O", 0.2718, 0.4299, 0.4017], ["O", 0.4102, 0.1744, 0.3225], ["O", 0.9965, 0.9506, 0.849], ["O", 0.6515, 0.2419, 0.8861], ["O", 0.7459, 0.0386, 0.566], ["O", 0.2074, 0.1418, 0.3982], ["O", 0.2168, 0.3021, 0.483], ["O", 0.8558, 0.6676, 0.8065], ["O", 0.7933, 0.236, 0.2605], ["O", 0.5013, 0.9884, 0.8286], ["O", 0.5105, 0.4136, 0.6163], ["O", 0.2393, 0.8755, 0.4544], ["Ge", 0.0125, 0.0242, 0.7038], ["Zr", 0.5502, 0.2059, 0.476], ["Ge", 0.8168, 0.8223, 0.475], ["O", 0.7714, 0.0074, 0.2042], ["O", 0.9698, 0.8115, 0.4736], ["Ge", 0.4364, 0.5718, 0.2452], ["O", 0.8647, 0.9972, 0.4642], ["O", 0.5967, 0.5726, 0.2395], ["O", 0.7819, 0.2224, 0.7164], ["O", 0.4846, 0.3495, 0.4305], ["Ge", 0.5394, 0.144, 0.3495], ["Ge", 0.305, 0.0343, 0.6692], ["H", 0.2135, 0.7812, 0.2408], ["H", 0.2061, 0.8484, 0.2913], ["H", 0.6898, 0.9244, 0.2171], ["H", 0.1921, 0.0887, 0.1831], ["H", 0.8871, 0.7488, 0.9198], ["H", 0.7195, 0.3409, 0.8842], ["H", 0.1694, 0.7888, 0.7964], ["H", 0.0084, 0.9976, 0.8178]]}, "structure_after_r2scan": {"lattice_angstrom": [[10.97, 0.0, 0.0], [-5.485, 9.5, 0.0], [0.0, 0.0, 27.114]], "sites_fractional": [["W", 0.1196, 0.5663, 0.0549], ["S", 0.7868, 0.2333, 0.9972], ["S", 0.7863, 0.2322, 0.113], ["W", 0.2868, 0.8999, 0.0544], ["S", 0.9521, 0.5645, 0.9977], ["S", 0.9532, 0.5663, 0.1131], ["W", 0.1195, 0.0662, 0.0543], ["S", 0.7863, 0.733, 0.9971], ["S", 0.7858, 0.7331, 0.1126], ["W", 0.2863, 0.4003, 0.0543], ["S", 0.9529, 0.0668, 0.9966], ["S", 0.9533, 0.0658, 0.1123], ["W", 0.4527, 0.7328, 0.054], ["S", 0.1192, 0.3999, 0.9967], ["S", 0.1204, 0.4002, 0.1125], ["W", 0.4535, 0.2332, 0.0545], ["S", 0.1195, 0.8993, 0.9968], ["S", 0.1203, 0.8998, 0.1124], ["W", 0.6195, 0.566, 0.0547], ["S", 0.2866, 0.2332, 0.9965], ["S", 0.2864, 0.2337, 0.1117], ["W", 0.7861, 0.9, 0.0545], ["S", 0.4533, 0.5661, 0.9964], ["S", 0.453, 0.5672, 0.1121], ["W", 0.6197, 0.0661, 0.0547], ["S", 0.2853, 0.7326, 0.9965], ["S", 0.2869, 0.7333, 0.1124], ["W", 0.7861, 0.399, 0.0554], ["S", 0.4536, 0.0666, 0.9966], ["S", 0.4532, 0.0664, 0.1125], ["W", 0.9529, 0.7326, 0.0549], ["S", 0.6207, 0.3998, 0.9969], ["S", 0.619, 0.3996, 0.1129], ["W", 0.9533, 0.2331, 0.0549], ["S", 0.6197, 0.9001, 0.9963], ["S", 0.6179, 0.8978, 0.1118], ["Zr", 0.9167, 0.4448, 0.6672], ["Zr", 0.1994, 0.5358, 0.354], ["Ge", 0.0026, 0.7935, 0.8473], ["Zr", 0.1227, 0.449, 0.4721], ["O", 0.7354, 0.7972, 0.533], ["O", 0.5012, 0.1147, 0.4101], ["O", 0.4544, 0.0813, 0.7054], ["O", 0.2066, 0.1134, 0.2232], ["Ge", 0.8734, 0.242, 0.5676], ["Ge", 0.373, 0.686, 0.5586], ["Ge", 0.0768, 0.7814, 0.6076], ["O", 0.8883, 0.9141, 0.376], ["O", 0.4989, 0.696, 0.8033], ["Ge", 0.9544, 0.8205, 0.3435], ["O", 0.0366, 0.2548, 0.2214], ["O", 0.7031, 0.6866, 0.4437], ["O", 0.1589, 0.8327, 0.551], ["Zr", 0.3421, 0.7909, 0.4392], ["Ge", 0.822, 0.1266, 0.7543], ["O", 0.625, 0.5423, 0.3406], ["O", 0.3494, 0.5794, 0.3007], ["O", 0.8942, 0.022, 0.662], ["O", 0.0894, 0.5253, 0.7058], ["Zr", 0.7069, 0.5376, 0.4046], ["O", 0.1714, 0.83, 0.8322], ["O", 0.0238, 0.2806, 0.531], ["O", 0.1982, 0.2461, 0.3051], ["O", 0.8171, 0.1941, 0.8128], ["O", 0.951, 0.6964, 0.9017], ["O", 0.7416, 0.0668, 0.3816], ["Zr", 0.84, 0.9097, 0.5987], ["O", 0.8506, 0.6007, 0.7023], ["O", 0.2019, 0.1147, 0.6874], ["O", 0.3895, 0.1275, 0.6118], ["O", 0.4898, 0.0736, 0.5236], ["Ge", 0.8684, 0.1504, 0.2464], ["O", 0.8617, 0.772, 0.2873], ["Zr", 0.6165, 0.5799, 0.5561], ["O", 0.9012, 0.0765, 0.298], ["O", 0.134, 0.9418, 0.3284], ["O", 0.5373, 0.0295, 0.3108], ["O", 0.6612, 0.9719, 0.746], ["O", 0.2545, 0.8203, 0.2689], ["O", 0.2212, 0.8612, 0.6542], ["Ge", 0.1912, 0.2589, 0.2405], ["O", 0.994, 0.0288, 0.5533], ["O", 0.7064, 0.3242, 0.3499], ["O", 0.6915, 0.6911, 0.6213], ["O", 0.6757, 0.36, 0.6731], ["Ge", 0.2358, 0.1286, 0.3372], ["O", 0.508, 0.8574, 0.5692], ["O", 0.3453, 0.7564, 0.3624], ["Ge", 0.4052, 0.2759, 0.5826], ["O", 0.74, 0.4146, 0.4602], ["O", 0.2298, 0.1026, 0.5053], ["O", 0.7154, 0.152, 0.4793], ["O", 0.157, 0.5951, 0.4188], ["O", 0.5126, 0.3455, 0.5299], ["Ge", 0.6558, 0.1858, 0.8284], ["O", 0.4374, 0.5727, 0.5471], ["O", 0.9355, 0.308, 0.6258], ["O", 0.9033, 0.6648, 0.3761], ["O", 0.3205, 0.4188, 0.2152], ["O", 0.0104, 0.4624, 0.3217], ["O", 0.9984, 0.6031, 0.6193], ["O", 0.9763, 0.2982, 0.4278], ["Ge", 0.7842, 0.9664, 0.3428], ["Zr", 0.2631, 0.6918, 0.6844], ["Ge", 0.1474, 0.9196, 0.4981], ["O", 0.4596, 0.7461, 0.2285], ["O", 0.7093, 0.7234, 0.728], ["O", 0.9755, 0.8514, 0.6255], ["O", 0.0099, 0.5163, 0.5069], ["Ge", 0.6204, 0.2282, 0.7179], ["Ge", 0.8281, 0.1356, 0.4374], ["O", 0.616, 0.2704, 0.7795], ["Ge", 0.8407, 0.4722, 0.5165], ["O", 0.6329, 0.8304, 0.318], ["O", 0.9864, 0.1372, 0.7498], ["O", 0.2776, 0.6477, 0.6131], ["Zr", 0.4758, 0.8621, 0.7805], ["O", 0.8047, 0.5932, 0.5414], ["O", 0.2443, 0.2706, 0.5827], ["Ge", 0.5255, 0.6372, 0.7476], ["O", 0.7707, 0.3226, 0.5553], ["Ge", 0.1342, 0.1879, 0.5317], ["O", 0.4951, 0.4759, 0.7249], ["Ge", 0.8371, 0.3912, 0.3015], ["O", 0.5345, 0.8795, 0.4693], ["Ge", 0.3127, 0.3222, 0.4269], ["Ge", 0.5932, 0.9903, 0.5231], ["O", 0.7981, 0.5028, 0.2676], ["Zr", 0.6467, 0.537, 0.6735], ["Ge", 0.8691, 0.7278, 0.7452], ["Ge", 0.7158, 0.5987, 0.2849], ["O", 0.2988, 0.8105, 0.7469], ["O", 0.0087, 0.8968, 0.7374], ["O", 0.4437, 0.7023, 0.7082], ["Zr", 0.4562, 0.8254, 0.2976], ["O", 0.2849, 0.6555, 0.5008], ["O", 0.2781, 0.4482, 0.401], ["O", 0.4113, 0.1887, 0.3224], ["O", 0.9808, 0.9404, 0.8547], ["O", 0.6673, 0.2701, 0.8837], ["O", 0.7529, 0.0582, 0.5661], ["O", 0.2118, 0.1569, 0.399], ["O", 0.2255, 0.3226, 0.4826], ["O", 0.876, 0.6741, 0.8042], ["O", 0.7951, 0.2548, 0.26], ["O", 0.5223, 0.0112, 0.8303], ["O", 0.5185, 0.43, 0.6166], ["O", 0.2467, 0.8932, 0.4541], ["Ge", 0.0213, 0.0408, 0.7039], ["Zr", 0.5515, 0.2225, 0.4742], ["Ge", 0.8231, 0.8416, 0.4752], ["O", 0.7517, 0.0257, 0.2048], ["O", 0.978, 0.8338, 0.4732], ["Ge", 0.4333, 0.5796, 0.2441], ["O", 0.8698, 0.0162, 0.4645], ["O", 0.5973, 0.5877, 0.2401], ["O", 0.7894, 0.2365, 0.713], ["O", 0.4889, 0.3656, 0.4303], ["Ge", 0.5422, 0.1591, 0.3484], ["Ge", 0.3092, 0.0472, 0.6671], ["H", 0.2363, 0.818, 0.234], ["H", 0.212, 0.8699, 0.2853], ["H", 0.7097, 0.9283, 0.2155], ["H", 0.2127, 0.1048, 0.1878], ["H", 0.8941, 0.7219, 0.9218], ["H", 0.7407, 0.3676, 0.8838], ["H", 0.1879, 0.8195, 0.7975], ["H", 0.0465, 0.0209, 0.8357]]}, "definitions": "The barrier for holes is the channel's valence edge less the insulator's, and that for electrons is the insulator's conduction edge less the channel's. By our own rule, the glass's valence edge passes over one filled level for every 20 anions, which in oxides usually puts it 0.2 to 0.7 eV under the highest, and with nitrogen can put it further. Its conduction edge passes over up to as many empty levels that are spread over fewer than ten atoms.", "run_times": ["r²SCAN and HSE06 on the channel in our DFT code, 2 runs (3 to 12 atoms): 22 to 28 s each on 16 vCPUs (AMD EPYC, Intel Xeon).", "melt, quench and vibrations of the glass with PET-MAD, 6 runs (111 atoms): 2,036 to 2,471 s each on 4 vCPUs (AMD EPYC).", "r²SCAN relaxation of the glass in our DFT code, 6 runs (111 atoms): 193 to 718 s each on 16 vCPUs (AMD EPYC, Intel Xeon).", "levels of the glass in our DFT code, once with HSE06 and twice with dielectric-dependent PBE0, 6 runs (111 atoms): 294 to 1,999 s each on 16 vCPUs (AMD EPYC, Intel Xeon).", "melt and quench of the film with PET-MAD, 16 runs (132 atoms): 1,070 to 3,386 s each on 4 vCPUs (AMD EPYC, Intel Xeon).", "relaxation of the sheet on the film with PET-MAD and D3, 16 runs (168 atoms): 428 to 633 s each on 4 vCPUs (AMD EPYC).", "r²SCAN+rVV10 relaxation of the stack in our DFT code, 16 runs (168 atoms): 68 to 297 s each on 16 vCPUs (AMD EPYC, Intel Xeon)."]}